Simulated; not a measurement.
{"material": "amorphous SiO₂/largely crystalline HfO₂ with an oxide layer of 75% Ge and 25% Ta", "family": "dipole layers between amorphous silica and largely crystalline hafnia", "design": {"dopant": "Ta", "codopant": "Ge", "share": 75}, "added_cations_1e14_per_cm2": {"Ge": 5.44, "Ta": 1.81}, "method": "Learned potentials made this structure. NEP89 quenched the two films, and PET-MAD relaxed them, and then, with every mass set to 25 u, melted the middle of the stack at 5000 K, held it at 3200 K for 4.5 ps, cooled it to 1400 K in 9 ps and then to 100 K, and relaxed it. r²SCAN at 500 eV (PAW, Γ point, dipole correction) then relaxed it for up to 12 steps, towards 0.12 eV/Å. Atoms tagged 0 stayed where the potentials put them, and those tagged 2 moved as one body. The undoped stacks' and crystalline oxides' values were calculated beforehand in the DFT code, with the same PAW files. A threshold shift is the vacuum step of a blank, which is the same stack with a layer of HfO₂, less this stack's.", "check_against_measurements": "This method missed its check: for six elements, differences between mean shifts were 0.32 V off, where 0.25 was allowed and predicting no change gives 0.44. That supports a large change's direction, and not its size. The other quantities are unchecked. No measured shift was compared for Ge.", "limits": "There is no silicon channel, gate metal or fixed charge, and the layer was put at the interface by hand. The potentials have no explicit long-range electrostatics. PET-MAD's energies favour large dipoles more than r²SCAN's do, so it probably exaggerates differences between layers. The slab's free faces can set its gap. The melt's height is fixed by an assumed volume for each oxide, which the added thickness mostly repeats.", "note": "This is one small glass. Its step scatters from glass to glass by 0.6 to 1.2 V, depending on the layer, so only the mean of many is a prediction. A state's shares are as the DFT code divides it among the atoms, and another division would give other shares.", "zero_of_the_shifts": "The blank only adds HfO₂ to HfO₂, which should shift nothing, yet its vacuum step lies 0.26 ± 0.05 V from that of the stack with no layer, for an unknown cause. So the zero of these shifts is unsure by about that much, and those from the blank were mostly more negative than the measured ones. This layer's mean shift is negative from the blank and positive from the stack with no layer, so the calculation doesn't show which way it moves a threshold.", "threshold_shift_of_all_cells_V": {"mean": -0.209, "standard_error": 0.072, "cells": 126, "mean_from_the_stack_with_no_layer": 0.06}, "r2SCAN": {"vacuum_step_hafnia_less_silica_eV": 1.078, "slab_gap_eV": 2.271, "highest_filled_state_shares": {"O": 0.94, "Si": 0.0, "Hf": 0.04, "Ge": 0.02, "Ta": 0.0}, "lowest_empty_state_shares": {"O": 0.58, "Si": 0.42, "Hf": 0.0, "Ge": 0.0, "Ta": 0.0}, "threshold_shift_V": -1.874, "largest_force_left_eV_per_angstrom": 0.092, "dopants": {"Ge": {"effective_coordination_number": 4.25, "oxygen_bond_angstrom": 1.776, "share_of_its_oxygens_on_Si": 0.22, "share_of_its_oxygens_on_Hf": 0.39}, "Ta": {"effective_coordination_number": 5.21, "oxygen_bond_angstrom": 1.944, "share_of_its_oxygens_on_Si": 0.18, "share_of_its_oxygens_on_Hf": 0.27}}, "Si_O_Si_bridges": 43, "oxygens_on_one_Si": 9, "O_O_bonds": 0}, "structure_from_the_learned_potentials": {"cell_angstrom": [10.5, 10.5, 29.0], "elements": "O Si O O Si O O O Si O O O Si Si O O Si O O Si Si Si O O O O O O O Si Si O O Si O Si Si O Si O O O O O O O Si O O Si O Si O Si O Si O O O Si O O O Si O O Si Si O O O O O O Hf O O Hf O Hf O Hf O O Hf O O O O O O Hf O O Hf Hf O O Hf O Hf O O O O O O Hf Hf Hf O Hf O Hf Hf O Hf O O O O Hf O O O Hf Hf O O Hf O O O Hf O O Hf O O O Hf O O O O O O O Ge O O O O Ge O Ge Ge Ta O O Ge O O O O O Ge Ta O", "tags": "1110100111100111100000000110110111001101000010001111101001101001000010112221222212112121221121211111221121111122211211221122122112221211122212211111111111111111111111111", "positions_angstrom": [[0.79, 9.095, 12.18], [9.902, 9.859, 11.909], [5.955, 6.128, 9.103], [5.727, 4.44, 7.25], [5.984, 9.3, 9.608], [9.86, 3.636, 5.851], [4.069, 10.345, 7.589], [7.231, 8.513, 10.32], [0.855, 1.825, 11.609], [6.824, 3.746, 9.499], [6.656, 1.792, 13.958], [3.89, 1.062, 5.247], [5.192, 7.603, 6.035], [5.978, 2.294, 12.613], [1.759, 7.864, 10.082], [0.668, 5.53, 10.347], [1.586, 6.417, 9.345], [2.062, 2.992, 5.599], [9.553, 6.292, 6.009], [6.739, 4.906, 8.408], [4.602, 10.347, 6.044], [10.162, 10.208, 6.477], [0.714, 2.523, 7.787], [4.682, 3.587, 5.163], [3.867, 2.398, 7.505], [8.625, 9.451, 12.758], [4.394, 8.339, 15.744], [0.279, 1.008, 5.679], [8.947, 2.205, 9.38], [8.594, 8.709, 9.374], [3.622, 2.554, 5.886], [3.172, 5.927, 9.252], [4.923, 1.155, 12.084], [8.888, 7.518, 16.272], [6.201, 0.14, 6.212], [4.479, 6.776, 8.878], [2.171, 8.562, 11.536], [0.845, 1.414, 10.035], [4.22, 1.172, 8.531], [3.47, 1.542, 9.88], [7.399, 4.626, 5.275], [4.439, 8.884, 5.337], [8.222, 4.952, 7.722], [5.248, 6.187, 5.24], [5.6, 0.345, 9.371], [1.017, 6.368, 7.716], [5.783, 4.693, 5.658], [9.318, 7.638, 8.344], [10.316, 5.528, 13.014], [10.381, 4.755, 11.586], [3.208, 9.781, 11.212], [3.515, 0.855, 11.384], [10.141, 0.941, 12.189], [8.778, 4.847, 6.175], [5.191, 3.677, 12.943], [7.301, 9.563, 6.714], [8.658, 9.953, 5.936], [0.666, 3.383, 11.856], [2.89, 7.633, 12.636], [10.303, 7.266, 7.1], [7.211, 2.337, 11.523], [10.142, 0.188, 8.031], [4.367, 7.405, 7.405], [8.021, 3.13, 10.393], [7.586, 9.566, 8.317], [0.325, 8.695, 6.446], [10.347, 1.604, 8.798], [0.586, 2.57, 6.171], [8.915, 4.347, 10.993], [6.732, 8.081, 6.312], [9.595, 9.488, 10.32], [4.771, 8.25, 9.638], [8.818, 9.352, 21.823], [5.319, 6.629, 22.022], [1.819, 8.103, 23.408], [7.243, 7.9, 19.611], [3.56, 1.708, 23.832], [0.065, 0.267, 22.302], [5.312, 4.1, 21.826], [0.065, 5.516, 22.309], [0.107, 5.177, 20.202], [5.321, 8.102, 23.412], [3.54, 5.22, 20.017], [0.534, 0.571, 16.423], [7.066, 0.265, 22.309], [9.477, 7.905, 17.775], [7.064, 1.705, 23.837], [7.023, 10.401, 20.193], [0.069, 9.398, 23.775], [1.816, 6.629, 22.02], [6.554, 9.594, 14.612], [8.711, 3.904, 19.718], [1.815, 1.379, 22.016], [10.339, 2.677, 19.735], [8.813, 2.852, 23.413], [1.824, 8.923, 19.751], [3.588, 10.438, 20.172], [6.657, 1.105, 16.48], [7.034, 1.157, 18.499], [5.123, 7.276, 18.442], [1.813, 2.851, 23.409], [7.072, 9.399, 23.785], [8.614, 2.442, 17.624], [6.329, 3.846, 15.504], [3.568, 6.959, 23.832], [2.268, 9.864, 18.012], [1.762, 2.071, 18.271], [5.312, 3.707, 19.708], [10.315, 1.25, 18.156], [6.914, 6.244, 18.289], [0.065, 1.704, 23.833], [3.566, 5.516, 22.307], [8.818, 6.629, 22.021], [3.506, 1.126, 18.551], [1.684, 3.643, 19.66], [8.815, 1.382, 22.02], [0.11, 6.331, 18.522], [0.048, 7.849, 20.006], [3.571, 9.401, 23.783], [0.07, 6.956, 23.836], [2.03, 6.301, 15.334], [8.912, 9.068, 19.669], [5.324, 9.35, 21.827], [5.316, 1.378, 22.023], [7.054, 5.225, 20.255], [8.82, 8.103, 23.41], [7.066, 5.514, 22.31], [1.299, 4.711, 17.935], [0.928, 3.969, 15.432], [3.566, 0.265, 22.306], [7.056, 4.147, 23.786], [1.822, 9.35, 21.822], [2.035, 9.014, 14.983], [5.313, 2.853, 23.411], [7.146, 2.642, 19.918], [0.166, 10.451, 19.944], [5.391, 8.874, 19.777], [8.807, 4.102, 21.828], [7.07, 6.955, 23.837], [1.813, 4.1, 21.826], [5.315, 10.054, 16.076], [0.058, 4.147, 23.783], [3.562, 4.15, 23.784], [3.461, 2.699, 19.981], [8.713, 10.434, 18.225], [1.937, 7.268, 18.405], [8.823, 0.981, 14.903], [2.298, 1.477, 12.227], [8.235, 9.917, 14.422], [8.806, 5.306, 18.294], [5.223, 2.111, 18.39], [4.564, 6.042, 14.302], [3.563, 7.901, 20.135], [4.907, 4.345, 14.605], [3.568, 0.616, 16.264], [3.541, 6.501, 18.733], [2.328, 4.756, 16.268], [7.69, 2.466, 15.451], [9.174, 8.726, 15.279], [3.475, 3.698, 15.367], [2.001, 10.194, 16.231], [5.855, 4.651, 18.111], [3.61, 5.491, 17.272], [8.87, 3.776, 14.722], [5.435, 10.034, 18.116], [9.86, 6.251, 15.861], [10.178, 4.925, 14.722], [3.255, 7.433, 14.556], [7.367, 7.08, 16.511]]}, "structure_after_r2SCAN": {"cell_angstrom": [10.5, 10.5, 29.0], "elements": "O Si O O Si O O O Si O O O Si Si O O Si O O Si Si Si O O O O O O O Si Si O O Si O Si Si O Si O O O O O O O Si O O Si O Si O Si O Si O O O Si O O O Si O O Si Si O O O O O O Hf O O Hf O Hf O Hf O O Hf O O O O O O Hf O O Hf Hf O O Hf O Hf O O O O O O Hf Hf Hf O Hf O Hf Hf O Hf O O O O Hf O O O Hf Hf O O Hf O O O Hf O O Hf O O O Hf O O O O O O O Ge O O O O Ge O Ge Ge Ta O O Ge O O O O O Ge Ta O", "tags": "1110100111100111100000000110110111001101000010001111101001101001000010112221222212112121221121211111221121111122211211221122122112221211122212211111111111111111111111111", "positions_angstrom": [[0.797, 8.936, 12.142], [9.945, 9.756, 11.882], [5.974, 6.151, 9.07], [5.727, 4.44, 7.25], [5.982, 9.311, 9.63], [9.86, 3.636, 5.851], [4.069, 10.345, 7.589], [7.238, 8.518, 10.311], [0.884, 1.742, 11.624], [6.792, 3.729, 9.479], [6.778, 1.408, 13.761], [3.89, 1.062, 5.247], [5.192, 7.603, 6.035], [6.066, 1.977, 12.481], [1.717, 7.828, 9.976], [0.671, 5.451, 10.296], [1.588, 6.36, 9.317], [2.062, 2.992, 5.599], [9.553, 6.292, 6.009], [6.739, 4.906, 8.408], [4.602, 10.347, 6.044], [10.162, 10.208, 6.477], [0.714, 2.523, 7.787], [4.682, 3.587, 5.163], [3.867, 2.398, 7.505], [8.645, 9.266, 12.627], [4.363, 7.901, 15.516], [0.279, 1.008, 5.679], [8.916, 2.188, 9.253], [8.598, 8.716, 9.37], [3.622, 2.554, 5.886], [3.186, 5.896, 9.225], [4.985, 0.852, 11.952], [8.862, 7.068, 16.072], [6.201, 0.14, 6.212], [4.479, 6.776, 8.878], [2.162, 8.435, 11.458], [0.824, 1.376, 10.036], [4.22, 1.172, 8.531], [3.454, 1.498, 9.873], [7.399, 4.626, 5.275], [4.439, 8.884, 5.337], [8.222, 4.952, 7.722], [5.248, 6.187, 5.24], [5.616, 0.351, 9.314], [1.017, 6.368, 7.716], [5.783, 4.693, 5.658], [9.318, 7.638, 8.344], [10.233, 5.377, 12.944], [10.371, 4.654, 11.512], [3.133, 9.694, 11.129], [3.511, 0.738, 11.348], [10.207, 0.822, 12.216], [8.778, 4.847, 6.175], [5.266, 3.345, 12.763], [7.301, 9.563, 6.714], [8.658, 9.953, 5.936], [0.676, 3.302, 11.8], [2.93, 7.379, 12.385], [10.303, 7.266, 7.1], [7.252, 2.101, 11.345], [10.142, 0.188, 8.031], [4.367, 7.405, 7.405], [8.0, 3.051, 10.312], [7.586, 9.566, 8.317], [0.325, 8.695, 6.446], [10.347, 1.604, 8.798], [0.586, 2.57, 6.171], [8.912, 4.25, 10.903], [6.732, 8.081, 6.312], [9.634, 9.489, 10.271], [4.778, 8.255, 9.631], [8.798, 8.757, 21.552], [5.299, 6.034, 21.752], [1.8, 7.509, 23.137], [7.219, 7.346, 19.349], [3.541, 1.113, 23.561], [0.045, -0.328, 22.031], [5.292, 3.505, 21.555], [0.046, 4.921, 22.038], [0.1, 4.616, 19.906], [5.301, 7.508, 23.142], [3.502, 4.65, 19.705], [0.508, 0.048, 16.184], [7.047, -0.33, 22.038], [9.428, 7.436, 17.572], [7.044, 1.11, 23.566], [6.992, 9.829, 19.926], [0.049, 8.804, 23.504], [1.797, 6.034, 21.749], [6.544, 9.165, 14.392], [8.688, 3.362, 19.45], [1.795, 0.785, 21.745], [10.308, 2.127, 19.467], [8.793, 2.257, 23.142], [1.798, 8.346, 19.489], [3.579, 9.853, 19.906], [6.595, 0.681, 16.246], [6.994, 0.616, 18.27], [5.108, 6.754, 18.164], [1.793, 2.256, 23.138], [7.052, 8.804, 23.514], [8.576, 1.968, 17.364], [6.331, 3.439, 15.333], [3.548, 6.364, 23.561], [2.265, 9.319, 17.749], [1.735, 1.534, 18.019], [5.282, 3.157, 19.454], [10.291, 0.71, 17.925], [6.884, 5.706, 18.037], [0.045, 1.109, 23.562], [3.546, 4.921, 22.036], [8.798, 6.035, 21.75], [3.471, 0.593, 18.336], [1.664, 3.107, 19.387], [8.796, 0.787, 21.749], [0.079, 5.796, 18.237], [0.022, 7.288, 19.75], [3.551, 8.806, 23.513], [0.05, 6.362, 23.566], [2.032, 5.839, 15.025], [8.883, 8.52, 19.407], [5.304, 8.755, 21.556], [5.297, 0.783, 21.752], [7.03, 4.66, 19.975], [8.8, 7.508, 23.139], [7.046, 4.92, 22.04], [1.303, 4.179, 17.627], [0.94, 3.53, 15.096], [3.546, -0.329, 22.035], [7.036, 3.552, 23.516], [1.803, 8.756, 21.552], [2.015, 8.567, 14.712], [5.293, 2.258, 23.141], [7.133, 2.086, 19.665], [0.152, 9.886, 19.652], [5.363, 8.319, 19.514], [8.787, 3.507, 21.558], [7.05, 6.36, 23.567], [1.793, 3.505, 21.555], [5.284, 9.624, 15.85], [0.038, 3.552, 23.512], [3.542, 3.556, 23.513], [3.42, 2.136, 19.75], [8.674, 9.929, 17.971], [1.907, 6.725, 18.13], [8.835, 0.572, 14.844], [2.343, 1.41, 12.215], [8.217, 9.541, 14.312], [8.776, 4.779, 18.03], [5.182, 1.565, 18.167], [4.599, 5.648, 14.04], [3.54, 7.321, 19.864], [4.931, 3.968, 14.422], [3.53, 0.155, 16.014], [3.526, 5.968, 18.453], [2.326, 4.285, 15.988], [7.723, 2.084, 15.358], [9.14, 8.261, 15.055], [3.481, 3.251, 15.064], [1.985, 9.705, 16.0], [5.793, 4.128, 17.865], [3.616, 5.048, 16.938], [8.861, 3.413, 14.55], [5.436, 9.502, 17.851], [9.922, 5.83, 15.764], [10.171, 4.557, 14.559], [3.255, 7.009, 14.315], [7.36, 6.568, 16.25]]}, "run_times": ["melt and quench of 2 cells with the learned potential PET-MAD, 64 runs (169 atoms): 2,138 to 6,758 s each on 4 vCPUs (AMD EPYC, Intel Xeon).", "r²SCAN relaxation, 127 runs (169 atoms): 109 to 902 s each on 16 vCPUs (AMD EPYC, Intel Xeon).", "HSE06 single point, 4 runs (169 atoms): 449 to 876 s each on 16 vCPUs (AMD EPYC, Intel Xeon)."]}